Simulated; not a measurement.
{"formula": "Ni3Te2Se4", "space_group": "C2/m", "property": "plasma frequency and Fermi velocity", "method": {"name": "r²SCAN", "program": "The DFT code and BoltzTraP2 26.3.1", "known_error": "In our tests on 28 metals, its plasma frequencies missed the measured ones by 13% in the median and were mostly too high, most of all in the magnets Fe and FeSn, at 1.7 and 2.6 times the measured."}, "notes": ["BoltzTraP2 interpolated the bands from 468 irreducible k-points. The sums over the Fermi surface are at 300 K, without spin–orbit coupling. The plasma frequency is Drude's, unscreened. All electrons are taken to have one mean free path λ, which isn't calculated. Correlations that make electrons heavier are left out.", "These are the figures of the magnetic order that is given, and can change much with that order.", "The remaining notes are on the crystal's structure and ground state.", "Without a U, r²SCAN can turn an insulating sulfide or selenide with moments into a metal, as r²SCAN did GaV₄S₈ in our tests, though most such metals had no gap in HSE06 either.", "r²SCAN can give a metal moments that are too large, or that the real one lacks, and can choose the wrong order."], "structure": {"cell": {"a": 18.99, "b": 3.717, "c": 4.999, "beta": 89.78}, "sites": [["Ni", "2a", 0, 0, 0], ["Ni", "4i", 0.3468, 0, 0.4716], ["Te", "4i", 0.2117, 0, 0.2526], ["Se", "4i", 0.1185, 0, 0.8097], ["Se", "4i", 0.4609, 0, 0.695]], "relaxed_in": "r²SCAN", "starting_structure": "a calculated one from the Open Quantum Materials Database"}, "values": {"plasma_frequency_eV": 2.22, "rms_fermi_velocity_1e5_m_per_s": 3.35, "resistivity_times_mean_free_path_1e-16_ohm_m2": 36.9, "lowest_plasma_frequency_eV": 1.45, "highest_plasma_frequency_eV": 3.08, "resistivity_times_mean_free_path_along_best_axis_1e-16_ohm_m2": 21.3, "resistivity_times_mean_free_path_along_worst_axis_1e-16_ohm_m2": 71.8}, "ground_state": {"method": "r²SCAN", "program": "dft", "energy_above_hull_meV_per_atom": 24, "magnetic_order": "antiferromagnetic"}, "notes_on_the_results": {"notes": ["The plasma frequency is 3.08 eV along b, 1.80 at 15° from the normal to the bc plane and 1.45 at 15° from c, with a root mean square of 2.22. On their own k-mesh, these sums have 0.33 states per eV and atom at the Fermi level.", "The resistivity times λ is 21.3 × 10⁻¹⁶ Ω m² along b, 49.1 at 17° from the normal to the bc plane and 71.8 at 17° from c, with a harmonic mean of 36.9."]}, "run_times": {"this_property": ["r²SCAN single point with band energies, 6 runs (18 atoms, 320 k-points, spin-polarised): from 67 s (bands at 69 k-points) to 2.4 min (bands at 320 k-points) on 16 vCPUs (AMD EPYC), summing to 11 min.", "BoltzTraP2, band interpolation and Boltzmann transport, 3 runs (18 atoms): from 3 s (16 bands, 69 irreducible k-points) to 4 s (18 bands, 468 irreducible k-points) on 4 vCPUs (AMD EPYC), summing to 10 s.", "Together these used 2.9 vCPU-hours."]}}